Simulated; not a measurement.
{"step": "cyclo[CCCH2CH2CCCH2CH]* + O* → cyclo[CCCH2CH2CCCHCH]* + OH*", "face": "Ir(100)", "about": "Part of a network of reactions for the thermal atomic layer deposition of Ir on itself. The slab was cut from the crystal at rev-vdW-DF2's lattice (a = 3.859 Å), and is 7.7 Å thick, with its lowest 60% of atoms held. In rev-vdW-DF2 its surface energy is 22% above that of the lowest face that was tried, (111). In rev-vdW-DF2's tests of this slab with Cl, CO and an adatom, a finer k-mesh than the energies' moved an energy of adsorption by up to 0.009 eV (0.5%), a wider cell (where the site was the same) by 0.02 eV (0.9%), and more held layers by 0.06 eV (3.3%), where the percentages are of those energies' mean size. This face is as it was cut. A real clean Ir(100) takes on a denser, nearly hexagonal top layer, which many adsorbates undo, and which wasn't calculated.", "method": "Plane-wave PAW DFT in our DFT code. rev-vdW-DF2 made the structures and vibrations, from starts that learned potentials proposed, and r²SCAN+rVV10, optB88-vdW and RPBE are single points on those structures. optB88-vdW is close kin to rev-vdW-DF2, so their agreement shows little, and RPBE has no dispersion, so it binds large fragments too weakly. A star marks what is adsorbed. Each fragment is alone in its cell on a clean face, where a film that grows is crowded and rough. Energies are electronic, with no zero-point energy unless they say so. The slab is Ir80, with its lowest 48 atoms held, in a cell of 1.19 nm² by 25 Å, with a dipole correction. Its k-mesh is 2×2 shifted for structures and 3×3 shifted for energies, which are extrapolated from a Gaussian smearing of 0.2 eV. Each energy had a search for lower electronic states. rev-vdW-DF2's also tested for a magnet, and the other methods have spin only where it found one. Wavenumbers are with the slab held still, so by the reduced mass the stretch of a bond to one of its atoms is too low, by up to about half where that atom is much the lighter. Reactants and products are each at their lowest found, and apart, from runs that aren't among those timed here. Atoms count as bonded within 1.22 times the sum of their covalent radii plus 0.1 Å, and hollows of different stacking aren't told apart.", "search": "The learned potential PET-MAD began 18 scans and 40 guesses with the bonds half made, and refined the lowest, which it also tried at 24 other places. Another learned potential climbed from 32 copies of the lowest tops. DFT tried 2 of the lowest paths, and a lower one may exist. Moves between sites and conformers are taken to be faster than the step. One calculator jumped between all these structures, which is the likely cause of any warning on its trajectory's energy.", "known_errors": ["Against 15 barriers of small molecules on Ru, Rh, Ir and NiAl, derived from measurements (three are those of functionals that match molecular beams, one of them RPBE), the mean absolute error was 0.41 eV (46% of the mean size) in rev-vdW-DF2, 0.50 (55%) in r²SCAN+rVV10, 0.35 (39%) in optB88-vdW and 0.16 (18%) in RPBE. On average rev-vdW-DF2 put the 7 from the gas 0.56 eV (77%) too low, the 5 splittings on the surface 0.29 eV (31%) too low and the 3 recombinations 0.28 eV (22%) too high. In rev-vdW-DF2, 29 differences between them of over 0.2 eV (0.87 on average) were 58% off, and 86% had the right sign. So rev-vdW-DF2 missed our pass mark (0.2 eV and 25%, with differences under 50% off and 85% right in sign). RPBE met it. Trends between faces are barely tested. No measured case had a halogen, a precursor or a large ligand, or was on Mo or a silicide.", "A random 162 steps were searched again on PET-MAD alone, about three times as hard and from another seed. In rev-vdW-DF2 its top was over 0.1 eV lower (about 14% of a typical barrier) in 24, and that much higher in 11. Only 10 of the lower ones were converged saddles that lead to the products, and those were at most 0.5 eV lower.", "As a test of the program alone, VASP made r²SCAN+rVV10 single points on the same structures for 1099 steps of smaller fragments without spin. Its barriers differed from our DFT code's by a mean 0.004 eV (0.6% of their mean size), and by at most 0.03."], "outcome": "The top is a saddle that was converged on DFT's forces, with a negative curvature along its mode. DFT relaxations from its two sides gave the structures before and after it. Those could stop at 0.05 eV/Å, so either may be a shelf and no true minimum.", "top_above_the_reactants_eV": {"rev-vdW-DF2": 0.97, "r²SCAN+rVV10": 1.04, "optB88-vdW": 1.03, "RPBE": 1.08, "range": "0.11 eV, 11% of their mean size (0.07 eV without RPBE)"}, "reaction_energy_eV": {"rev-vdW-DF2": -0.16, "r²SCAN+rVV10": -0.28, "optB88-vdW": -0.13, "RPBE": -0.17, "range": "0.15 eV, 81% of their mean size (0.15 eV without RPBE)", "signs": "agree"}, "rates": {"about": "By transition-state theory, at kT/h over the highest in free energy of the top and the two sides, with no tunnelling, diffusion or count of equivalent paths. Where two fragments meet, a constant is per site, and is to be multiplied by both coverages. The adsorbate's atoms vibrate harmonically on a rigid slab, with imaginary modes and those under 50 cm⁻¹ raised to that, which understates the entropy of what is loosely bound.", "°C": [200, 300, 400], "forward": {"rev-vdW-DF2_zero_point_change_to_the_top_eV": -0.18, "rev-vdW-DF2_prefactor_over_the_top_at_300_°C_per_s": "8.7e+12", "log10_rate_constant_per_s": {"rev-vdW-DF2": [4.4, 6.0, 7.1], "r²SCAN+rVV10": [3.7, 5.4, 6.6], "optB88-vdW": [3.8, 5.5, 6.6], "RPBE": [3.2, 5.0, 6.2], "range": [1.2, 1.0, 0.9], "range_without_RPBE": [0.7, 0.6, 0.5]}}, "backward": {"rev-vdW-DF2_zero_point_change_to_the_top_eV": -0.18, "rev-vdW-DF2_prefactor_over_the_top_at_300_°C_per_s": "5.5e+12", "log10_rate_constant_per_s": {"rev-vdW-DF2": [2.5, 4.3, 5.6], "r²SCAN+rVV10": [0.6, 2.7, 4.3], "optB88-vdW": [2.2, 4.1, 5.4], "RPBE": [1.3, 3.3, 4.8], "range": [1.9, 1.6, 1.3], "range_without_RPBE": [1.9, 1.6, 1.3]}}}, "in_rev-vdW-DF2": {"apart": {"cyclo[CCCH2CH2CCCH2CH]*": "C to 2 Ir (×4); C to 1 Ir", "O*": "O to 2 Ir", "cyclo[CCCH2CH2CCCHCH]*": "C to 2 Ir (×4); C to 1 Ir (×2)", "OH*": "O to 2 Ir"}, "along_the_path": {"before": {"eV_against_the_top_on_the_structures_mesh": -1.0, "parting_C11–H12_Å": 1.1, "forming_H12–O16_Å": 2.38, "bonded": "C to 2 Ir (×4); C to 1 Ir; O to 2 Ir"}, "top": {"eV_against_the_top_on_the_structures_mesh": 0.0, "parting_C11–H12_Å": 1.45, "forming_H12–O16_Å": 1.2, "bonded": "C to 2 Ir (×4); C to 1 Ir; O to 2 Ir"}, "after": {"eV_against_the_top_on_the_structures_mesh": -0.77, "parting_C11–H12_Å": 2.25, "forming_H12–O16_Å": 0.98, "bonded": "C to 2 Ir (×4); C to 1 Ir (×2); O to 2 Ir"}}, "at_the_top": {"bonds_to_the_slab_Å": {"C1–Ir(s)": [2.07, 2.13], "C2–Ir(s)": [2.12, 2.13], "C9–Ir(s)": [2.1, 2.13], "C10–Ir(s)": [2.08, 2.17], "C14–Ir(s)": [2.27], "O16–Ir(s)": [2.03, 2.04]}, "own_bonds_Å": {"C1–C2": 1.46, "C2–C3": 1.53, "C3–C6": 1.59, "C6–C9": 1.52, "C9–C10": 1.46, "C10–C11": 1.49, "C1–C14": 1.46, "C11–C14": 1.48, "H12–O16": 1.2}, "bader_charge_e": -1.22, "bader_charges_e": {"C1": -0.23, "C2": -0.2, "C3": 0.04, "C6": 0.04, "C9": -0.21, "C10": -0.22, "C11": -0.12, "C14": -0.06, "O16": -0.86}, "work_function_eV": {"clean": 5.81, "with_it": 4.91}, "d_band_centre_of_the_bonded_atoms_when_clean_eV": -2.02, "largest_move_of_a_slab_atom_Å": 0.12, "wavenumbers_cm-1": "1375i 169 183 208 250 262 289 312 370 374 384 414 416 457 550 551 595 630 663 747 791 820 831 843 881 909 970 1004 1029 1048 1126 1167 1175 1189 1227 1254 1265 1269 1296 1308 1411 1424 2928 2938 2949 2994 3009 3011", "structure_Å": "C1 0.00 0.00 1.52; C2 1.46 0.09 1.58; C3 2.11 0.62 2.86; H4 3.13 0.22 2.95; H5 1.53 0.30 3.74; C6 2.20 2.22 2.82; H7 1.74 2.64 3.73; H8 3.26 2.51 2.82; C9 1.52 2.76 1.57; C10 0.06 2.82 1.54; C11 -0.86 2.23 2.54; H12 -2.17 2.63 2.07; H13 -0.95 2.60 3.58; C14 -1.01 0.80 2.21; H15 -1.92 0.28 2.54; O16 -3.23 2.75 1.53; Ir(s) -0.61 -1.36 0.08; Ir(s) -0.64 1.40 0.05; Ir(s) 2.12 -1.29 0.10; Ir(s) 2.10 1.40 0.03; Ir(s) 2.14 4.11 0.08; Ir(s) -0.58 4.14 0.07; Ir(s) -3.39 1.34 0.07; Ir(s) -3.34 4.19 0.10"}}, "run_times": ["a search for a fragment's poses with the learned potential PET-MAD (95 atoms): 621 s on 16 vCPUs (AMD EPYC).", "a search for a step's saddles with the learned potential PET-MAD (96 atoms): 1,837 s on 16 vCPUs (AMD EPYC).", "rev-vdW-DF2 search for a saddle and its ends in our DFT code, with the learned potential PET-MAD choosing the steps (96 atoms): 952 s on 16 vCPUs (Intel Xeon).", "rev-vdW-DF2 relaxation of a slab in our DFT code (80 atoms): 58 s on 16 vCPUs (Intel Xeon).", "rev-vdW-DF2 single point on a slab in our DFT code, with a search for lower electronic states, 3 runs (80 to 96 atoms): 29 to 1,040 s each on 16 vCPUs (AMD EPYC).", "r²SCAN+rVV10 single point on a slab in our DFT code, with a search for lower electronic states, 2 runs (80 to 96 atoms): 193 to 223 s each on 16 vCPUs (AMD EPYC).", "optB88-vdW single point on a slab in our DFT code, with a search for lower electronic states, 2 runs (80 to 96 atoms): 49 to 157 s each on 16 vCPUs (AMD EPYC, Intel Xeon).", "RPBE single point on a slab in our DFT code, with a search for lower electronic states, 2 runs (80 to 96 atoms): 56 to 95 s each on 16 vCPUs (AMD EPYC).", "searches for saddles and their ends with a learned potential, and not DFT (96 atoms): 19 s on one shared H100.", "rev-vdW-DF2 force constants of an adsorbate by finite differences in our DFT code, 3 runs (96 atoms): 639 to 1,419 s each on 16 vCPUs (AMD EPYC, Intel Xeon)."]}